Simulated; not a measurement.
{"formula": "Tl2MoO4", "space_group": "C2", "property": "electronic permittivity and Born charges", "method": {"name": "HSE06 perturbation theory, with the ions held, on the structure from r²SCAN", "program": "dft", "known_error": "In our tests of HSE06 on 19 crystals without moments, the electronic permittivity was typically 2% from the measured one, and at worst 35% too low."}, "notes": ["The indices and the reflectance, at normal incidence, hold well below the gap and above the vibrations, and the polarisability is by Clausius and Mossotti's relation. A single permittivity is a mean over directions, and the single index and the reflectance follow from the mean electronic permittivity. The principal indices are listed lowest first, and the birefringence is their spread.", "Tensors have x along a and y in the plane of a and b, and a Born tensor is that of the atom at its site's listed position, with a row for each direction of the field. An element's sites are numbered in the structure's order.", "The structure's stability wasn't tested in HSE06.", "The values leave out spin–orbit coupling.", "The remaining notes are on the crystal's structure and ground state.", "In a wide-gap oxide of Ti, V, Nb, Ta, Mo or W, the gap in r²SCAN is typically 0 to 15% below the measured edge of absorption, by our tests.", "With spin–orbit coupling a gap in r²SCAN is usually too narrow, so it needn't be nearer the real one than the gap without."], "caution": "Some of these results are doubtful; see the notes after them.", "structure": {"cell": {"a": 10.454, "b": 6.498, "c": 8.046, "beta": 91.41}, "sites": [["Tl", "2a", 0, 0, 0], ["Tl", "2b", 0, 0.0422, 0.5], ["Tl", "4c", 0.164, 0.4974, 0.8183], ["Mo", "4c", 0.1609, 0.5194, 0.3075], ["O", "4c", 0.0506, 0.7259, 0.3024], ["O", "4c", 0.0841, 0.3151, 0.1973], ["O", "4c", 0.1981, 0.4369, 0.5125], ["O", "4c", 0.1973, 0.0928, 0.7943]], "relaxed_in": "r²SCAN", "starting_structure": "a calculated one from the Materials Project"}, "values": {"electronic_permittivity": 4.07, "refractive_index": 2.02, "principal_refractive_indices": [1.996, 2.001, 2.058], "birefringence": 0.062, "reflectance_below_the_gap": 0.114, "electronic_polarisability_Å3_per_formula_unit": 16.5, "electronic_permittivity_tensor": [[4.22, 0, 0.06], [0, 3.98, 0], [0.06, 0, 4.02]], "born_charges_e": [{"site": "Tl1", "mean": 2.11, "tensor": [[1.9, 0, -0.3], [0, 2.03, 0], [-0.33, 0, 2.4]]}, {"site": "Tl2", "mean": 1.86, "tensor": [[1.72, 0, -0.13], [0, 2.27, 0], [0.02, 0, 1.61]]}, {"site": "Tl3", "mean": 1.88, "tensor": [[1.71, -0.26, 0.12], [-0.06, 1.76, 0.11], [-0.01, 0.21, 2.16]]}, {"site": "Mo", "mean": 4.2, "tensor": [[4.44, 0.14, 0.03], [0.27, 4.03, -0.25], [0.26, -0.19, 4.11]]}, {"site": "O1", "mean": -1.92, "tensor": [[-2.07, 1.38, -0.13], [1.11, -2.62, -0.18], [-0.24, -0.03, -1.05]]}, {"site": "O2", "mean": -2.05, "tensor": [[-1.74, -1.0, -0.73], [-0.78, -2.67, -1.06], [-0.53, -1.03, -1.75]]}, {"site": "O3", "mean": -1.93, "tensor": [[-0.94, 0.11, -0.44], [0.07, -1.06, 0.78], [-0.35, 0.57, -3.8]]}, {"site": "O4", "mean": -2.16, "tensor": [[-3.2, 0.77, 1.36], [0.76, -1.59, -0.4], [1.03, -0.2, -1.67]]}]}, "ground_state": {"method": "r²SCAN", "program": "dft", "energy_above_hull_meV_per_atom": 0, "magnetic_order": "none"}, "notes_on_the_results": {"notes": ["Those differ slightly, which adds to the error of any difference between the runs, and can by itself fail a check.", "The field's k-mesh was a little too coarse. So HSE06's response is corrected by two thirds of the change that r²SCAN shows from that mesh to a converged one, since HSE06's electronic permittivity changed by about that share in our tests. Uncorrected, the mean electronic permittivity is 4.03."]}, "run_times": {"this_property": ["HSE06 single point (14 atoms, 16 k-points): 26 s on 16 vCPUs (Intel Xeon).", "HSE06 DFPT permittivity and Born charges with their ground state (14 atoms, 16 k-points): 9.2 min on 16 vCPUs (Intel Xeon).", "r²SCAN DFPT permittivity and Born charges with their ground state (14 atoms, 16 k-points): 29 s on 16 vCPUs (AMD EPYC).", "r²SCAN DFPT permittivity and Born charges with their ground state (14 atoms, 36 k-points, further k-points of its own for the field's response): 13 s on 16 vCPUs (AMD EPYC).", "Together these used 2.8 vCPU-hours."]}}